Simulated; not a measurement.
{"formula": "HfTaMnRu", "space_group": "P4mm", "property": "Mössbauer parameters", "of": {"nucleus": "99Ru"}, "method": {"name": "r²SCAN", "program": "dft", "known_error": "In our tests its isomer shifts missed 11 measured ones by 0.06 mm/s on average, of a range of 1.9."}, "notes": ["The parameters are for atoms at rest. Velocities are for the γ ray of 89.4 keV. The coupling is eQVzz, for the excited level's tabulated quadrupole moment Q of +231 mb (Stone, IAEA, INDC(NDS)-0833, 2021).", "The isomer shift is against Ru metal, from the density at the nucleus by a straight line that is fitted to the measured shifts of 11 sites. Four of those are complex ions, which we calculated in salts of our own choice. We haven't compared this nucleus's calculated couplings with measured ones.", "Spin–orbit coupling is left out, which can move the gradients at and beside Hf and Ta. In our tests it moved some heavy elements' by next to nothing, and Bi's in Bi₂Se₃ by over half."], "values": {"sites": {"Ru": {"isomer_shift_mm_per_s": -0.01, "quadrupole_coupling_mm_per_s": -0.05, "Vzz_1e21_V_per_m2": -0.58, "asymmetry": 0, "Vzz_axis": "along c (towards a neighbouring Mn)"}}}, "structure": {"cell": {"a": 3.135, "c": 6.318}, "sites": [["Hf", "1a", 0, 0, 0], ["Ta", "1a", 0, 0, 0.4826], ["Mn", "1b", 0.5, 0.5, 0.2547], ["Ru", "1b", 0.5, 0.5, 0.7342]], "relaxed_in": "r²SCAN", "starting_structure": "a calculated one from the Alexandria database"}, "ground_state": {"method": "r²SCAN", "program": "dft", "energy_above_hull_meV_per_atom": 91, "magnetic_order": "none"}, "notes_on_the_results": {"notes": ["By Löwdin's projections, Ru's d orbitals hold 7.38 electrons, and dxy + dx²−y² − (dxz + dyz)/2 − dz² is +0.04, with z along the axis of Vzz. These counts move charge from anions to cations, so they compare only between sites with like neighbours, and to about 0.03 electron. A positive imbalance makes Vzz more positive, but uneven p orbitals, which aren't counted, often outweigh it."]}, "run_times": {"this_property": ["r²SCAN single point with electric field gradients (4 atoms, 15,552 k-points): 48 s on 16 vCPUs (Intel Xeon).", "r²SCAN single point with electric field gradients (4 atoms, 6,084 k-points): 1.7 min on 4 vCPUs (Intel Xeon).", "r²SCAN single point (4 atoms, 3,388 k-points): 39 s on 4 vCPUs (Intel Xeon).", "Together these used 22 vCPU-minutes."]}}